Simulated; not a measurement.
{"formula": "AgCl", "space_group": "Fm-3m", "property": "sound speeds, the Debye temperature, and rough estimates of the thermal conductivity", "method": {"name": "Christoffel's equation for sound, starting from the crystal as relaxed in AM05", "program": "VASP 6.6.1", "run_in": "AM05", "by_quantity": ["Debye temperature, longitudinal speed of sound, transverse speed of sound: AM05, from the elastic constants"], "in_general": "The elastic constants, from strained cells in the ground state's own method, give the speeds and the Debye temperature. Cahill's model gives the conductivity of a glass, and Slack's formula a rough one for the crystal, with no scattering calculated and the anharmonicity guessed from Poisson's ratio. In our test on 51 measured crystals, with r²SCAN's elastic constants, Slack's was typically off by a factor of 2.6, either way. The ground state's own program gives the stresses. Our own scripts fit the elastic constants to them, and apply the published formulas."}, "caution": "Some of these results are doubtful; see the notes after them.", "structure": {"cell": {"a": 5.484}, "sites": [["Ag", "4a", 0, 0, 0], ["Cl", "4b", 0.5, 0.5, 0.5]], "relaxed_in": "AM05", "starting_structure": "a measured one from the Crystallography Open Database"}, "values": {"longitudinal_sound_speed_of_a_polycrystal_in_km/s": 3.22, "shear_sound_speed_of_a_polycrystal_in_km/s": 1.12, "Debye_mean_of_the_sound_speeds_in_km/s": 1.27, "highest_sound_speed_in_any_direction_in_km/s": 3.35, "lowest_sound_speed_in_any_direction_in_km/s": 0.98, "acoustic_impedance_of_a_polycrystal_in_MRayl": 18.6, "Debye_temperature_from_the_elastic_constants_in_K": 138, "least_lattice_thermal_conductivity_at_300_K_by_Cahill's_model_in_W/(m_K)": 0.39, "lattice_thermal_conductivity_at_300_K_by_Slack's_formula_in_W/(m_K)": 0.3}, "notes_on_the_results": {"notes": ["Sound, from the elastic constants by VASP's AM05: in a polycrystal 3.22 km/s lengthwise and 1.12 in shear, from a bulk modulus of 50.1 GPa, a shear modulus of 7.3 GPa and a density of 5.77 g/cm³. Its acoustic impedance is 18.6 MRayl.", "The three waves' speeds in km/s are 3.35, 0.98 and 0.98 along a. Over all directions they range from 0.98 to 3.35.", "Debye temperature: 138 K, from a mean speed of 1.27 km/s, which is over the single crystal's directions and weights the slowest waves most.", "Cahill's model gives 0.39 W/(m K) at 300 K for the conductivity that its lattice would have as a glass, which is roughly the least that it could have.", "Slack's formula gives 0.33 W/(m K) at 300 K, for 2 atoms in the primitive cell and a Grüneisen parameter of 3.03, which is only guessed from Poisson's ratio, 0.43. No scattering of phonons was calculated. That is under the value for a glass, so one of the two estimates has failed here."]}, "run_times": {"this_calculation": ["The learned potential PET-OMat, finite-difference Hessian to precondition DFT's relaxation, 2 runs (2 atoms): 2 s each on 4 vCPUs (AMD EPYC).", "VASP, AM05 relaxation in a fixed cell for the elastic constants, 2 runs (2 atoms, 11×11×11 k-mesh, 1 step): 24 s each on 16 vCPUs (AMD EPYC).", "Together these used 13 vCPU-minutes."]}}